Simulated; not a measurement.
{"formula": "Sc2Se3", "space_group": "C2/m", "property": "point defect", "of": {"defect": "Mg on Sc's site", "site": ["Sc", "2d", 0, 0.5, 0.5]}, "method": {"name": "r²SCAN supercell at one k-point, searched from several starting structures in PBEsol, corrected for its size, and set against HSE06's band edges", "program": "VASP 6.6.1, with our DFT code for the band edges and the permittivity, and pydefect 0.10.1 for the correction", "known_error": "Twenty-four acceptors' levels were 0.26 eV from measured ones on average, and mostly too deep; formation energies were 0.5 eV off for Schottky and Frenkel pairs, nearly all in halides, and a like calculation of neutral oxygen vacancies was 0.8 eV off."}, "notes": ["Only the nearest neighbours are listed, so longer bonds may be left out."], "caution": "Some of these results are doubtful; see the notes after them.", "structure": {"cell": {"a": 6.67, "b": 11.542, "c": 6.666, "beta": 109.55}, "sites": [["Sc", "2a", 0, 0, 0], ["Sc", "2d", 0, 0.5, 0.5], ["Sc", "4g", 0, 0.3339, 0], ["Se", "4i", 0.2565, 0, 0.7514], ["Se", "8j", 0.2487, 0.3362, 0.7553]], "relaxed_in": "r²SCAN", "starting_structure": "a calculated one from the Alexandria database"}, "values": {"host_band_gap_eV": 1.4, "stable_charges": [0, -1], "transition_levels": [{"charges": "0/-1", "above_valence_band_eV": 0.01, "below_conduction_band_eV": 1.39, "kind": "shallow acceptor"}], "formation_energy_with_fermi_level_at_valence_band_top_eV": {"0": 0.82, "-1": 0.83}, "formation_energy_with_fermi_level_in_mid_gap_eV": 0.13, "growth_for_these_energies": {"favours_the_defect": "most", "chemical_potentials_from_elements_at_0_K_eV": {"Mg": -3.0, "Sc": -4.92}, "in_equilibrium_with": ["elemental Se", "solid MgSc₂Se₄ from the Materials Project"]}}, "ground_state": {"method": "r²SCAN", "program": "our DFT code", "energy_above_hull_meV_per_atom": 0, "magnetic_order": "none"}, "notes_on_the_results": {"notes": ["Charges from +1 to −1 were calculated, in a supercell of 50 atoms whose images lie 10.9 Å apart. There, at one mean-value k-point, away from Γ, VASP relaxed eleven defect structures with PBEsol, and then, with r²SCAN, the best at each charge that the defect held. A relaxation stops, often at its first step in the second functional, once it is predicted to gain under 4 meV more in the first or 8 meV in the second, and that gain is counted. One that runs out of steps may have up to 50 meV left. The size correction (after Kumagai and Oba) uses a static permittivity of 22 to 24 by axis. Of three sites it is on the one that is lowest at a charge of −1, by 0.15 and 0.19 eV in PBEsol. Its other charges were started only there, and on another site its levels may differ.", "Aligned by the mean electrostatic potential, HSE06's valence-band top lies 0.20 eV below r²SCAN's, and its conduction-band bottom 0.27 eV above r²SCAN's, whose gap is 0.94 eV with the supercell's settings. Unless it is said below, a deep level stays put while those edges move, so its depth changes by that edge's shift.", "The level (0/−1) is shallow: no deeper state of its hole was found by a search that began in PBEsol, and a hydrogen-like model with a calculated band mass of 0.47 free-electron masses binds it by roughly 0.012 eV. No positive state was found to be stable in the gap (though the crossing (+1/−1) lies only 0.36 eV inside the valence band).", "At a charge of −1, it has 6 Se at 2.72 Å, where Sc had 6 Se at 2.70 Å.", "At a charge of +1 it or the atoms near it can rearrange, but the best such structure that was found misses being stable by 0.74 eV where it comes nearest: it has 6 Se at 2.55 to 2.80 Å, where Sc had 6 Se at 2.70 Å, and lies 0.3 Å off the site, and two Se have formed a bond of 2.77 Å.", "These numbers aren't settled, and are only for information. With the Fermi level at the valence-band top, the formation energy came out at 1.56 eV at a charge of +1.", "With the Fermi level less than 0.57 eV below the conduction-band bottom its energy is below zero, so it would form until it had pushed the Fermi level back.", "Another form of this crystal is 2 meV per atom lower, so this one may be unstable to a distortion that this supercell can't hold.", "The remaining notes are on the crystal's structure and ground state.", "At its size, the gap in r²SCAN is typically 20 to 40% too narrow, by our tests, and can be under half the real one."]}, "run_times": {"this_property": ["Our DFT code, r²SCAN single point (10 atoms, 36 k-points): 6 s on 4 vCPUs (AMD EPYC).", "Our DFT code, HSE06 single point (10 atoms, 4×4×4 k-mesh): 45 s on 16 vCPUs (AMD EPYC).", "Our DFT code, r²SCAN single point with band energies (10 atoms, 84 k-points, bands at 4 k-points): 13 s on 4 vCPUs (AMD EPYC).", "Our DFT code, r²SCAN DFPT Γ-point phonons, permittivity and Born charges with their ground state (10 atoms, 4×4×4 k-mesh, 6×6×6 k-mesh for the density and further k-points of its own for the field's response): 92 s on 16 vCPUs (AMD EPYC).", "pydefect, finite-size charge corrections, 10 runs: 2 to 3 s each on 4 vCPUs (AMD EPYC), summing to 27 s.", "Its runs, timed or not, include those on the perfect crystal, and any on an element, but not those behind its hull of competing phases."]}}